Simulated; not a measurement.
{"subject": "Diffusion of one Re adatom on Mo(100)", "series": ["Adatoms on Mo(100), in which the adatom changes", "Re adatoms on metals' bcc (100) faces, in which the substrate's metal changes"], "substrate": "The cell has Mo₉₆ and one adatom, in 12.52 × 12.52 Å at 90°, and is 23.3 Å high. It was cut from the bcc crystal (a = 3.130 Å in PBEsol), and its lowest 32 atoms are held. The clean slab was relaxed in each semilocal method, also from one random shake, which found nothing lower by over 0.02 eV. No other reconstruction was tried, whatever the real face does.", "method": {"PBEsol": "Plane-wave PAW in the DFT code, with a cutoff of 420 eV (the middle of a smooth one), 3 × 3 k-points centred on Γ, Gaussian smearing of 0.15 eV extrapolated to zero, and a dipole correction. Sites and saddles were run without spin, unless a test of each found a lower magnetic state. Each site and saddle is converged to 0.03 eV/Å on DFT's own forces, and each saddle's DFT curvature along its path is negative or nearly zero, unless a doubt says otherwise. Forces had an SCF tolerance of 1e-6 eV an atom, which is looser than the default. Each energy had the default, and the program's search for lower electronic states. In a magnetic slab that search keeps the order of the slab's moments.", "r²SCAN+rVV10": "Converged in the same way at its own lattice constant (+0.4%), with a cutoff of 450 eV. Its points began at PBEsol's, and it had no search of its own for other sites or paths.", "RPBE": "Converged in the same way at its own lattice constant (+1.4%), with a cutoff of 420 eV. Its points began at PBEsol's, and it had no search of its own for other sites or paths.", "search": "The learned potential PET-MAD-S v1.6.0, corrected to this case's 79 PBEsol points, proposed the structures. From 9 unlike places it found 1 site and traced 7 paths between sites, and 4 exchanges with one surface atom, of which DFT followed the lowest if it came within about 0.6 eV of the hops. Every energy here is DFT's, but which sites a saddle joins, and the stability of each point in other directions, rest on that corrected potential.", "left_out": "The energies have no zero-point or thermal part, and no spin–orbit coupling. The cell is neutral, and the surface has no defects but those named."}, "known_errors": ["Against 87 measured barriers on flat faces, mostly of metals, r²SCAN+rVV10's median error is 26% (0.08 eV), more often too high than too low, which misses our mark of 20%. Between cases that share an adatom or a substrate and differ by over 0.1 eV, it has the right order in 169 of 186 pairs, with a mean error of 47% of the mean difference. The measurements have errors too, and those of different laboratories sometimes differ severalfold. On the 67 that all three have, the median errors are 25% in r²SCAN+rVV10, 26% in PBEsol and 19% in RPBE.", "Against 26 measured adsorption energies of metal atoms, nearly all on metals, r²SCAN+rVV10's median error is 26% (0.53 eV; always guessing the measured median gives 15%), and it binds too strongly in 21. That misses our mark of 10%.", "A harder search from other starts, begun on another potential, was made for 24 random cases of this sort. It changed none of 31 barriers by over 0.03 eV, and 2 more had a value in only one of the searches. Rearranged structures are only met by chance, and it met one over 0.1 eV below the usual search's lowest in 1 of those cases. In one its lowest site was 1.6 eV (20%) higher.", "In 15 random cases on flat metals, two more layers with a finer k-mesh and more vacuum changed barriers by a mean of 0.01 eV (2% of their mean size) and at most 0.03 eV, and adsorption energies by a mean of 0.04 eV (1% or less of their mean size) and at most 0.14 eV. In 1 case the larger cell gave no barrier. In one more the two cells' lowest sites were unlike structures, 2.8 eV apart.", "In 11 random cases on flat metals, a wider cell changed barriers by a mean of 0.01 eV (3% of their mean size) and at most 0.07 eV, and adsorption energies by a mean of 0.04 eV (1% of their mean size) and at most 0.11 eV. In one more the two cells' lowest sites were unlike structures, 1.1 eV apart."], "meanings": "An adsorption energy is from the clean slab and the free atom, and is negative where the atom binds. A barrier for hopping is the highest saddle on the lowest route that was found from the adatom's lowest site to a copy of it, less that site's energy. A structure counts as rearranged, and not as a site, if an atom of the slab has left its place, or if the adatom lies over 2 Å below where it would touch the slab from above (by covalent radii). In an exchange the adatom takes a surface atom's place, and that atom becomes the adatom. Its barrier also counts from the lowest site.", "doubts": ["Some of these results are doubtful; see the notes after them."], "energies_eV": {"barrier for hopping, in the easiest direction": {"PBEsol": 1.426, "r²SCAN+rVV10": 1.374, "RPBE": 1.47}, "barrier for exchange with a surface atom": {"PBEsol": 1.325, "r²SCAN+rVV10": 1.325, "RPBE": 1.369}, "adsorption energy": {"PBEsol": -8.207, "r²SCAN+rVV10": -7.162, "RPBE": -6.564}}, "agreement_between_methods": ["The barrier for hopping spans 0.096 eV among these 3 methods, or 7% of their mean size.", "The adsorption energy spans 1.643 eV among these 3 methods, or 22% of their mean size.", "Of the easiest hop and exchange, exchange is lower in PBEsol, r²SCAN+rVV10 and RPBE.", "They agree on the sign of each energy that more than one of them gives."], "rates_per_second": {"about": "At 25, 100, 250 and 400 °C, for crossing one copy of that saddle from the site that its barrier counts from, by transition-state theory with no tunnelling or recrossing. Every method takes PBEsol's prefactors, which treat the adatom alone, on a held slab, as a quantum harmonic oscillator. The prefactors haven't been checked against measurements, and an error of 0.1 eV in a barrier changes a rate 49-fold at 25 °C and 5.6-fold at 400 °C.", "hopping, in the easiest direction": {"prefactor": "2.2e12, 2.2e12, 2.2e12, 2.2e12 (from vibrations of 2.9, 3.0 and 4.6 THz at the site, and 4.1 and 4.5 THz across the saddle)", "PBEsol": "1.7e-12, 1.2e-7, 4.0e-2, 4.6e1", "r²SCAN+rVV10": "1.3e-11, 6.1e-7, 1.3e-1, 1.1e2", "RPBE": "3.1e-13, 3.1e-8, 1.5e-2, 2.2e1", "fastest_over_slowest": "42, 20, 8.4, 5.2"}, "exchange with a surface atom": {"prefactor": "2.2e12, 2.2e12, 2.2e12, 2.2e12 (assumed to be that for hopping in the easiest direction, so these rates may be tenfold off or more)", "PBEsol": "8.8e-11, 2.8e-6, 3.8e-1, 2.6e2", "r²SCAN+rVV10": "8.8e-11, 2.8e-6, 3.8e-1, 2.6e2", "RPBE": "1.6e-11, 7.1e-7, 1.4e-1, 1.2e2", "fastest_over_slowest": "5.5, 3.9, 2.7, 2.1"}}, "routes_in_PBEsol": {"barrier for hopping, in the easiest direction": "Routes of this height span the whole plane. On the corrected potential one of them has 4 moves, of 3.1, 0.0, 3.1 and 0.0 Å, and advances by (3.1, -3.1) Å. A move of under 0.3 Å is the surface's own rearrangement, such as a dimer's flip.", "barrier for exchange with a surface atom": "On the corrected potential the Mo atom that is pushed out ends 4.4 Å from where the adatom was."}, "sites_and_saddles_in_PBEsol": {"lowest site": {"place": "0.2 Å from a fourfold hollow", "nearest_neighbours_A": "2 Mo at 2.50, 2 Mo at 2.51, 1 Mo at 2.86", "height_over_the_clean_slab's_outermost_atom_A": 1.37, "most_displaced_atom_of_the_slab": "Mo, by 0.31 Å", "adatom's_Bader_charge_e": -0.63, "adatom's_Hirshfeld_moment_muB": 0.0, "change_in_the_work_function_eV": -0.12, "atoms_around_the_adatom_A": "Re 0.00 0.00 0.00; Mo -1.50 1.50 -1.33; Mo 1.50 -1.50 -1.33; Mo -1.50 -1.51 -1.32; Mo 1.52 1.50 -1.32; Mo -0.01 0.01 -2.86; Mo -0.01 -3.13 -2.77; Mo 3.13 0.01 -2.78; Mo -3.15 0.01 -2.77; Mo -0.01 3.16 -2.77"}, "saddle of the hop": {"energy_over_the_lowest_site_eV": 1.426, "nearest_neighbours_A": "2 Mo at 2.36, 1 Mo at 2.57, 1 Mo at 2.59", "height_over_the_clean_slab's_outermost_atom_A": 0.78, "most_displaced_atom_of_the_slab": "Mo, by 0.90 Å", "adatom's_Bader_charge_e": -0.6, "adatom's_Hirshfeld_moment_muB": 0.0, "change_in_the_work_function_eV": 0.12, "adatom's_rough_share_of_the_motion_along_the_path": 0.75, "atoms_around_the_adatom_A": "Re 0.00 0.00 0.00; Mo -2.28 0.01 -0.59; Mo 2.28 0.04 -0.59; Mo 0.00 -1.48 -2.10; Mo 0.00 1.52 -2.09; Mo -1.53 -2.93 -0.77; Mo 1.54 -2.97 -0.77; Mo 1.53 2.99 -0.77; Mo -1.54 3.02 -0.78; Mo 1.59 0.03 -3.77; Mo -1.59 0.02 -3.77"}, "saddle of the exchange": {"energy_over_the_lowest_site_eV": 1.325, "nearest_neighbours_A": "1 Mo at 2.36, 1 Mo at 2.48, 2 Mo at 2.60", "height_over_the_clean_slab's_outermost_atom_A": 0.54, "most_displaced_atom_of_the_slab": "Mo, by 1.50 Å, with its neighbours 1 Mo at 2.37, 1 Re at 2.48, 2 Mo at 2.65 Å", "adatom's_Bader_charge_e": -0.6, "adatom's_Hirshfeld_moment_muB": 0.0, "change_in_the_work_function_eV": 0.15, "adatom's_rough_share_of_the_motion_along_the_path": 0.47, "atoms_around_the_adatom_A": "Re 0.00 0.00 0.00; Mo 0.74 0.74 -2.11; Mo -1.76 -1.76 0.01; Mo -1.06 2.33 -0.46; Mo 2.33 -1.06 -0.46; Mo 0.57 -2.40 -1.86; Mo -2.40 0.57 -1.86; Mo 2.16 2.16 -0.56; Mo -0.92 -0.92 -3.56; Mo -2.56 -2.56 -2.07"}, "end of the exchange": {"nearest_neighbours_A": "1 Mo at 2.50, 1 Mo at 2.59, 2 Mo at 2.62, 1 Mo at 2.70, 2 Mo at 2.98, 1 Mo at 3.00", "height_over_the_clean_slab's_outermost_atom_A": -0.03, "most_displaced_atom_of_the_slab": "Mo, by 2.73 Å, with its neighbours 1 Re at 2.50, 2 Mo at 2.51, 1 Mo at 2.58, 1 Mo at 2.91 Å", "place": "in the place of the atom that it pushed out", "adatom's_Bader_charge_e": -0.53, "adatom's_Hirshfeld_moment_muB": 0.0, "change_in_the_work_function_eV": -0.23, "atoms_around_the_adatom_A": "Re 0.00 0.00 0.00; Mo -1.45 -1.45 1.44; Mo -1.51 -1.51 -1.47; Mo -1.49 1.66 -1.38; Mo 1.66 -1.49 -1.38; Mo 1.64 1.64 -1.39; Mo -2.98 -0.01 0.07; Mo 0.00 -2.98 0.07; Mo 0.07 0.07 -3.00; Mo 3.03 0.12 0.02; Mo 0.12 3.03 0.02"}}, "clean_surface": {"work_function_eV": {"PBEsol": 4.1, "r²SCAN+rVV10": 4.1, "RPBE": 3.81}, "top_layer's_d_band_centre_from_the_Fermi_level_eV": {"PBEsol": {"Mo": -0.02}}, "largest_Hirshfeld_moment_of_an_atom_muB": {"PBEsol": 0.0, "r²SCAN+rVV10": 0.69, "RPBE": 0.0}}, "free_atom": {"moment_muB": {"PBEsol": 5.0, "r²SCAN+rVV10": 5.0, "RPBE": 5.0}}, "notes_on_the_results": {"doubts": ["The clean slab is magnetic in r²SCAN+rVV10 (up to 0.69 μB on an atom), but not in PBEsol and RPBE. That magnetism may be an error of the functional, which its values then carry."]}, "run_times": ["r²SCAN+rVV10 relaxation of a bulk metal in the DFT code (1 atoms): 9 s on 8 vCPUs (AMD EPYC).", "r²SCAN+rVV10 relaxation of a clean slab (96 atoms): 3,451 s on 16 vCPUs (AMD EPYC).", "PBEsol relaxation of a bulk metal in the DFT code (1 atoms): 7 s on 8 vCPUs (AMD EPYC).", "PBEsol relaxation of a clean slab, 2 runs (96 atoms): 278 to 531 s each on 16 vCPUs (AMD EPYC).", "search for sites and paths on the learned potential PET-MAD-S v1.6.0 (97 atoms): 350 s on 8 vCPUs (AMD EPYC).", "PBEsol single points that steer the search in the DFT code, 10 runs (97 atoms): 11 to 30 s each on one H100.", "search for sites and paths on the learned potential PET-MAD-S v1.6.0, corrected to the DFT points so far, 6 runs (97 atoms): 397 to 980 s each on 8 vCPUs (AMD EPYC, Intel Xeon).", "PBEsol points that settle a minimum, and its search for lower states, in the DFT code, 5 runs (97 atoms): 55 to 93 s each on one H100.", "PBEsol points that settle a saddle, and its search for lower states, in the DFT code, 7 runs (97 atoms): 59 to 116 s each on one H100.", "search for sites and paths on the learned potential PET-MAD-S v1.6.0, corrected to the DFT points so far, 2 runs (97 atoms): 373 to 1,406 s each on 16 vCPUs (AMD EPYC, Intel Xeon).", "PBEsol single point of a clean slab, with the search for lower states, in the DFT code (96 atoms): 424 s on 16 vCPUs (AMD EPYC).", "PBEsol states of a free atom in the DFT code (1 atoms): 11 s on 8 vCPUs (AMD EPYC).", "PBEsol single points for the adatom's vibrations in the DFT code, 5 runs (97 atoms): 26 to 33 s each on one H100.", "r²SCAN+rVV10 single point of a clean slab, with the search for lower states, in the DFT code (96 atoms): 1,305 s on 16 vCPUs (AMD EPYC).", "r²SCAN+rVV10 states of a free atom in the DFT code (1 atoms): 34 s on 8 vCPUs (AMD EPYC).", "r²SCAN+rVV10 points that settle a saddle, and its search for lower states, in the DFT code, 5 runs (97 atoms): 297 to 354 s each on one H100.", "r²SCAN+rVV10 points that settle a minimum, and its search for lower states, in the DFT code (97 atoms): 198 s on one H100.", "RPBE relaxation of a bulk metal in the DFT code (1 atoms): 7 s on 8 vCPUs (AMD EPYC).", "RPBE relaxation of a clean slab, 2 runs (96 atoms): 254 to 824 s each on 16 vCPUs (AMD EPYC).", "RPBE single point of a clean slab, with the search for lower states, in the DFT code (96 atoms): 613 s on 16 vCPUs (AMD EPYC).", "RPBE states of a free atom in the DFT code (1 atoms): 10 s on 8 vCPUs (AMD EPYC).", "RPBE points that settle a saddle, and its search for lower states, in the DFT code, 5 runs (97 atoms): 72 to 137 s each on one H100.", "RPBE points that settle a minimum, and its search for lower states, in the DFT code (97 atoms): 91 s on one H100."]}